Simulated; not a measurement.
{"reaction": "Mn(dmp)2 → Mn(dmp) + dmp", "what": "Loss of dmp from bis(3-dimethylaminopropyl)manganese as a radical, in the gas", "ligands": {"dmp": "3-dimethylaminopropyl"}, "about": "Each species is calculated as one uncharged molecule in vacuum, in its lowest form found, whatever its form in a real solid, liquid or vapour. Molecules are chosen to fill series, and some have never been made.", "series": ["Loss of dmp from M(dmp)2 as a radical, in the gas", "Loss of X from MnX2 as a radical, in the gas"], "method": {"program": "The DFT code, in Gaussian basis sets, with all electrons and scalar relativity (X2C).", "structures": "Shapes, conformers and spins were searched with the learned potential OrbMol-v2. The lowest few of each spin were then relaxed in PBE0-D3(BJ), which also gave the harmonic vibrations. That used x2c-TZVPPall on C and H, and the energies' basis on other atoms.", "energies": "Single points on those structures, each with a search for lower electronic states, in x2c-TZVPPall (quadruple zeta from K on) with added diffuse functions, and with no counterpoise correction. Open shells are unrestricted, and so is a singlet where that lowers it. Each species has the spin that is lowest in ωB97M-V, which is the main method. ωB97M(2) is a double hybrid. Its second-order term can fail badly for a partly filled d shell, above all in the first row.", "thermal_terms": "An ideal gas at 1 bar, of rigid rotors with PBE0-D3(BJ)'s unscaled harmonic vibrations. The entropy of modes under about 100 cm⁻¹ is damped by Grimme's formula. Only one conformer counts, so entropies and free energies of floppy molecules are rough. All the methods share these terms, and the spin–orbit shift.", "charges_and_bond_orders": "Intrinsic charges and spin populations come from the DFT code's own form of intrinsic atomic orbitals, and bond orders are Wiberg–Mayer indices in similar orbitals.", "spin_orbit_coupling": "Only degenerate radicals' first-order lowering is counted, from their PBE0 orbitals, or for a free atom from the DFT code's built-in PBE atom."}, "check_against_measurements": "This reaction counts as unchecked, as the check had too few cases like it. On 30 measured transition metals' bond enthalpies (nearly all to F, Cl or methyl, and none of them to Zr or Hf), ωB97M-V is off by a mean of 18 kJ/mol (4.8%), and passes the marks that were set beforehand.", "check_of_the_search": "Of 139 random reactions that were searched again, with 2.5 times the effort and other random starts, 0 of 263 species and 2 of 32 saddles came out over 4 kJ/mol lower. The largest fall in a barrier was 41 kJ/mol (13%). The reaction enthalpies moved by a mean of 0.1 kJ/mol (0.04%). That leaves out 1 whose repeat hadn't ended.", "products_less_reactants": {"enthalpy_at_298_K_kJ_per_mol": {"ωB97M-V": 322.7, "PBE0-D3(BJ)": 297.6, "r²SCAN-D4": 287.2, "ωB97M(2)": 311.2}, "agreement": "The 4 values agree on its sign. They span 35 kJ/mol, or 11% of ωB97M-V's.", "its_parts_kJ_per_mol": {"ωB97M-V electronic energy": 332.4, "spin–orbit shift": 0.0, "PBE0-D3(BJ) zero-point energy": -11.7, "heating to 298 K": 1.9}, "PBE0-D3(BJ)_entropy_at_298_K_J_per_mol_K": 223, "ωB97M-V_Gibbs_energy_at_1_bar_kJ_per_mol": {"298 K": 256, "500 K": 209, "700 K": 162}, "D3(BJ)_dispersion's_part_of_PBE0's_value_kJ_per_mol": 28.4}, "the_broken_bond_in_PBE0-D3(BJ)": {"ligand": "dmp", "binds": "by 2 of its 2 possible donor atoms", "distances_Å": {"Mn–C": 2.128, "Mn–N": 2.325}, "sum_of_those_bonds'_orders": 0.65, "ligand's_intrinsic_charge_e": -0.6, "ligand's_Bader_charge_e": -0.6, "electronic_energy_to_part_the_unrelaxed_fragments_kJ_per_mol": 358, "their_relaxation_afterwards_kJ_per_mol": {"the rest": -1, "the ligand": -50}}, "ceilings_on_the_rate": {"method": "A rough ceiling, as no path was searched: the equilibrium constant, times the rate at which the two products would rejoin if every collision of hard spheres 5 Å across did so, and at most kT/h. A barrier to rejoining, a change of spin or the need to line up makes the real rate lower, perhaps by powers of ten. It's the forward rate alone, in the high-pressure limit, so a small molecule at a reactor's pressure can be far slower, and a surface far faster. The rates aren't checked against measurements, and an error of 10 kJ/mol changes one 8-fold at 300 °C. The methods share their entropies, whose error can be tenfold too, and isn't in the spread.", "200 °C": {"log10_of_the_rate_per_s": {"ωB97M-V": -14.1, "PBE0-D3(BJ)": -11.3, "r²SCAN-D4": -10.1, "ωB97M(2)": -12.8}, "spread_across_methods_in_powers_of_ten": 3.9, "in_ωB97M-V": {"set_by": "the products' parting", "ΔH_kJ_per_mol": 321, "log10_of_the_prefactor_of_exp(−ΔH/RT)_per_s": 21.4}}, "300 °C": {"log10_of_the_rate_per_s": {"ωB97M-V": -7.8, "PBE0-D3(BJ)": -5.5, "r²SCAN-D4": -4.6, "ωB97M(2)": -6.8}, "spread_across_methods_in_powers_of_ten": 3.2, "in_ωB97M-V": {"set_by": "the products' parting", "ΔH_kJ_per_mol": 320, "log10_of_the_prefactor_of_exp(−ΔH/RT)_per_s": 21.4}}, "400 °C": {"log10_of_the_rate_per_s": {"ωB97M-V": -3.5, "PBE0-D3(BJ)": -1.5, "r²SCAN-D4": -0.7, "ωB97M(2)": -2.6}, "spread_across_methods_in_powers_of_ten": 2.8, "in_ωB97M-V": {"set_by": "the products' parting", "ΔH_kJ_per_mol": 319, "log10_of_the_prefactor_of_exp(−ΔH/RT)_per_s": 21.3}}}, "species": [{"species": "Mn(dmp)2", "name": "bis(3-dimethylaminopropyl)manganese", "formula": "C10H24MnN2", "spin": "sextet", "⟨S²⟩_in_ωB97M-V": 8.763, "spins_tried": ["doublet", "quartet", "sextet"], "starts_relaxed": {"by the learned potential": 46, "by DFT, until clearly higher": 6}, "in_PBE0-D3(BJ)": {"bonds_to_the_centre": [{"ligand": "dmp", "count": 2, "binds": "by 2 of its 2 possible donor atoms", "distances_Å": {"Mn–C": 2.128, "Mn–N": 2.325}, "sum_of_those_bonds'_orders": 0.65, "ligand's_intrinsic_charge_e": -0.6}], "angles_degrees": {"C–Mn–C": [165], "C–Mn–N": [83, 106], "N–Mn–N": [109]}, "centre's_charge_e": {"intrinsic": 1.19, "Bader": 1.19}, "centre's_intrinsic_spin_population": 4.89, "dipole_moment_D": 3.27, "highest_filled_level_eV": -4.75, "orbital_gap_eV": 4.41, "zero_point_energy_kJ_per_mol": 875.3, "entropy_at_298_K_J_per_mol_K": 550, "strongest_harmonic_infrared_bands_[cm⁻¹,km/mol]": [[1501, 67], [2970, 167], [2988, 273], [2997, 290], [3071, 182]], "atoms_Å": "Mn 0.000 0.000 0.000; C -0.668 -0.423 1.976; C -0.822 -1.939 2.103; C -1.369 -2.561 0.827; N -0.559 -2.229 -0.353; C -1.252 -2.571 -1.582; C 0.733 -2.903 -0.322; H -1.657 0.043 2.111; H -0.055 -0.041 2.798; H 0.144 -2.398 2.339; H -1.491 -2.250 2.917; H -2.371 -2.161 0.642; H -1.467 -3.655 0.916; H -0.666 -2.240 -2.440; H -2.223 -2.076 -1.610; H -1.419 -3.655 -1.669; H 1.292 -2.608 0.566; H 1.313 -2.615 -1.199; H 0.613 -3.996 -0.314; C 1.108 0.599 -1.715; C 0.354 1.753 -2.379; C -1.153 1.556 -2.316; N -1.637 1.354 -0.942; C -1.546 2.579 -0.158; C -3.007 0.875 -0.932; H 1.133 -0.252 -2.414; H 2.155 0.878 -1.564; H 0.612 2.700 -1.894; H 0.609 1.897 -3.438; H -1.414 0.652 -2.876; H -1.694 2.395 -2.782; H -0.512 2.919 -0.106; H -1.892 2.385 0.857; H -2.157 3.381 -0.599; H -3.702 1.616 -1.355; H -3.085 -0.037 -1.524; H -3.314 0.656 0.092"}}, {"species": "Mn(dmp)", "name": "(3-dimethylaminopropyl)manganese", "formula": "C5H12MnN", "spin": "septet", "⟨S²⟩_in_ωB97M-V": 12.004, "spins_tried": ["singlet", "triplet", "quintet", "septet"], "electronic_energies_of_other_low_spins_over_this_one_kJ_per_mol": {"broken-symmetry quintet (a mixture of spins, with ⟨S²⟩ = 6.76 in ωB97M-V)": {"ωB97M-V": 10.1, "PBE0-D3(BJ)": 36.7, "r²SCAN-D4": 38.4, "ωB97M(2)": 42.8}}, "starts_relaxed": {"by the learned potential": 48, "by DFT, until clearly higher": 4}, "in_PBE0-D3(BJ)": {"bonds_to_the_centre": [{"ligand": "dmp", "count": 1, "binds": "by 2 of its 2 possible donor atoms", "distances_Å": {"Mn–C": 2.133, "Mn–N": 2.305}, "sum_of_those_bonds'_orders": 0.71, "ligand's_intrinsic_charge_e": -0.69}], "angles_degrees": {"C–Mn–N": [83]}, "centre's_charge_e": {"intrinsic": 0.69, "Bader": 0.57}, "centre's_intrinsic_spin_population": 5.66, "dipole_moment_D": 3.67, "highest_filled_level_eV": -3.77, "orbital_gap_eV": 2.72, "zero_point_energy_kJ_per_mol": 437.0, "entropy_at_298_K_J_per_mol_K": 404, "strongest_harmonic_infrared_bands_[cm⁻¹,km/mol]": [[1008, 29], [1498, 28], [2997, 170], [3008, 108], [3078, 64]], "atoms_Å": "Mn 0.000 0.000 0.000; C 2.014 -0.411 0.570; C 2.926 0.554 -0.186; C 2.289 1.929 -0.306; N 0.960 1.874 -0.938; C 1.065 1.600 -2.366; C 0.233 3.119 -0.728; H 2.090 -0.215 1.649; H 2.338 -1.446 0.432; H 3.145 0.167 -1.186; H 3.907 0.695 0.287; H 2.144 2.337 0.699; H 2.930 2.635 -0.856; H 1.635 2.386 -2.880; H 0.066 1.546 -2.802; H 1.566 0.647 -2.534; H -0.760 3.045 -1.173; H 0.119 3.304 0.341; H 0.760 3.972 -1.177"}}, {"species": "dmp", "name": "3-dimethylaminopropyl radical", "formula": "C5H12N", "smiles": "[CH2]CCN(C)C", "spin": "doublet", "⟨S²⟩_in_ωB97M-V": 0.753}], "run_times": ["search over shapes, conformers and spins, with the learned potential OrbMol-v2, 3 runs (18 to 37 atoms): 28 to 483 s each on 4 vCPUs (AMD EPYC, Intel Xeon).", "PBE0-D3(BJ) relaxations and vibrations, in the DFT code (37 atoms): 2,231 s on 16 vCPUs (AMD EPYC).", "single points in four functionals, with PBE0's charges and bond orders, in the DFT code (37 atoms): 266 s on 16 vCPUs (AMD EPYC).", "PBE0-D3(BJ) relaxations and vibrations, in the DFT code, 2 runs (18 to 19 atoms): 72 to 1,013 s each on 8 vCPUs (AMD EPYC).", "single points in four functionals, with PBE0's charges and bond orders, in the DFT code, 3 runs (18 to 19 atoms): 45 to 427 s each on 8 vCPUs (AMD EPYC).", "PBE0-D3(BJ) single points of the two unrelaxed fragments, in the DFT code (19 atoms): 16 s on 8 vCPUs (AMD EPYC)."]}